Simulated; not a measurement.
{"formula": "NaNpCl6", "space_group": "C2/m", "property": "Bader charges", "method": {"name": "r²SCAN+rVV10, with Bader's analysis of the density", "program": "our DFT code", "known_error": "In our tests on over 100 crystals, our DFT code's and VASP's mean charges of an element differed by 0.01 e in the median, and by about 0.3 e at most, in perchlorates, where our DFT code's match a calculation with all the electrons."}, "notes": ["A Bader charge is not an oxidation state: in a salt it's usually smaller, and in an alloy it also counts how the atoms share the space.", "Our own script averages the atoms' charges, and gives any maximum of the density on a bond between two like atoms of a non-metal or metalloid to those atoms.", "The values leave out spin–orbit coupling.", "The remaining notes are on the crystal's structure and ground state.", "A partly filled 5f shell has several states in r²SCAN, and a calculation can end in one that is up to 0.1 eV per atom above the lowest, with another gap and another ranking of the magnetic orders.", "The ground state's moments on neptunium are the spins alone, without the orbital moments that spin–orbit coupling brings. The real moments on neptunium, and their order, may be quite different, or they may vanish.", "r²SCAN puts the filled 5f levels of neptunium too high and the empty ones too low, so the real gap may be much wider than r²SCAN's, as it was by 1.5 to 2 eV in our tests of three dioxides.", "With spin–orbit coupling a gap in r²SCAN+rVV10 is usually too narrow, so it needn't be nearer the real one than the gap without.", "r²SCAN+rVV10 can choose the wrong magnetic order, or give one to a crystal that really has none."], "caution": "The crystal's structure or ground state is in some doubt; see the notes after the results.", "values": {"mean_charges_e": {"Na": 0.89, "Np": 2.38, "Cl": -0.55}, "mean_basin_volumes_Å3": {"Na": 9.3, "Np": 16.9, "Cl": 32.9}}, "structure": {"cell": {"a": 6.65, "b": 10.794, "c": 6.542, "beta": 106.35}, "sites": [["Na", "2a", 0, 0, 0], ["Np", "2d", 0, 0.5, 0.5], ["Cl", "4i", 0.2465, 0, 0.7213], ["Cl", "8j", 0.2141, 0.3372, 0.743]], "relaxed_in": "r²SCAN+rVV10", "starting_structure": "a calculated one from the Alexandria database"}, "ground_state": {"method": "r²SCAN+rVV10", "program": "our DFT code", "energy_above_hull_meV_per_atom": 23, "magnetic_order": "ferromagnetic", "kind_of_order_is_decided_in_this_method": false}, "notes_on_the_results": {"notes": ["The remaining notes are on the crystal's structure and ground state.", "The magnetic order is undecided, since the states that were compared may fill their orbitals differently."]}, "run_times": {"this_property": ["Our DFT code, r²SCAN+rVV10 single point with Bader charges (8 atoms, 192 k-points, spin-polarised): 31 s on 16 vCPUs (AMD EPYC)."]}}